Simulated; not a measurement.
{"formula": "TaV2Te6", "space_group": "C2/m", "property": "plasma frequency and Fermi velocity", "method": {"name": "r²SCAN+rVV10", "program": "The DFT code and BoltzTraP2 26.3.1", "known_error": "In our tests on 28 metals, its plasma frequencies missed the measured ones by 13% in the median and were mostly too high, most of all in the magnets Fe and FeSn, at 1.7 and 2.6 times the measured."}, "notes": ["BoltzTraP2 interpolated the bands from 7922 irreducible k-points. The sums over the Fermi surface are at 300 K, without spin–orbit coupling. The plasma frequency is Drude's, unscreened. All electrons are taken to have one mean free path λ, which isn't calculated. Correlations that make electrons heavier are left out.", "These are the figures of the magnetic order that is given, and can change much with that order.", "The remaining notes are on the crystal's structure and ground state.", "r²SCAN+rVV10 can give a metal moments that are too large, or that the real one lacks, and can choose the wrong order."], "structure": {"cell": {"a": 14.685, "b": 3.653, "c": 9.296, "beta": 108.41}, "sites": [["Ta", "2a", 0, 0, 0], ["V", "4i", 0.3485, 0, 0.6849], ["Te", "4i", 0.0153, 0, 0.3081], ["Te", "4i", 0.2984, 0, 0.3727], ["Te", "4i", 0.3539, 0, 0.978]], "relaxed_in": "r²SCAN+rVV10", "starting_structure": "a calculated one, made by putting other elements into a structure from the Materials Project or the Crystallography Open Database and relaxing it with the learned potential PET-OMat"}, "values": {"plasma_frequency_eV": 1.53, "rms_fermi_velocity_1e5_m_per_s": 2.46, "resistivity_times_mean_free_path_1e-16_ohm_m2": 58.3, "lowest_plasma_frequency_eV": 0.85, "highest_plasma_frequency_eV": 2.26, "resistivity_times_mean_free_path_along_best_axis_1e-16_ohm_m2": 27.4, "resistivity_times_mean_free_path_along_worst_axis_1e-16_ohm_m2": 177}, "ground_state": {"method": "r²SCAN+rVV10", "program": "dft", "energy_above_hull_meV_per_atom": 59, "magnetic_order": "antiferromagnetic"}, "notes_on_the_results": {"notes": ["The plasma frequency is 2.26 eV along b, 1.09 at 5° from [101] and 0.85 at 21° from [10−1], with a root mean square of 1.53. On their own k-mesh, these sums have 0.39 states per eV and atom at the Fermi level.", "The resistivity times λ is 27.4 × 10⁻¹⁶ Ω m² along b, 108 at 17° from [101] and 177 at 9° from [10−1], with a harmonic mean of 58.3."]}, "run_times": {"this_property": ["r²SCAN+rVV10 single point with band energies, 32 runs (18 atoms, 216 k-points, spin-polarised): from 78 s (bands at 64 k-points) to 3.2 min (bands at 495 k-points) on 16 vCPUs (AMD EPYC), summing to 82 min.", "BoltzTraP2, band interpolation and Boltzmann transport, 5 runs (18 atoms, 20 bands): from 3 s (64 irreducible k-points) to 34 s (2,521 irreducible k-points) on 4 vCPUs (AMD EPYC), summing to 53 s.", "BoltzTraP2, band interpolation and Boltzmann transport (18 atoms, 20 bands, 7,922 irreducible k-points): 2.6 min on 32 vCPUs (Intel Xeon).", "Together these used 23 vCPU-hours."]}}